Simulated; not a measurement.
{"formula": "ScNiSb", "space_group": "F-43m", "property": "point defect", "of": {"defect": "Te on Sb's site"}, "method": {"name": "r²SCAN supercell at one k-point, searched from several starting structures in PBEsol, corrected for its size, and set against HSE06's band edges", "program": "VASP 6.6.1, with our DFT code for the band edges and the permittivity, and pydefect 0.10.1 for the correction", "known_error": "Twenty donors' levels were 0.15 eV from measured ones on average, but the seven deeper than 0.1 eV were 0.4 off and the worst 1.4; formation energies were 0.5 eV off for Schottky and Frenkel pairs, nearly all in halides, and a like calculation of neutral oxygen vacancies was 0.8 eV off."}, "notes": ["Charges from +1 to −1 were calculated, in a supercell of 48 atoms whose images lie 10.5 Å apart. There, at one mean-value k-point, away from Γ, VASP relaxed ten defect structures with PBEsol, and then, with r²SCAN, the best at each charge that the defect held. A relaxation stops, often at its first step in the second functional, once it is predicted to gain under 4 meV more in the first or 8 meV in the second, and that gain is counted. One that runs out of steps may have up to 50 meV left. The size correction (after Kumagai and Oba) uses a static permittivity of 21.", "Only the nearest neighbours are listed, so longer bonds may be left out."], "caution": "Some of these results are doubtful; see the notes after them.", "values": {"host_band_gap_eV": 0.39, "stable_charges": [1, 0], "transition_levels": [{"charges": "+1/0", "above_valence_band_eV": 0.37, "below_conduction_band_eV": 0.03, "kind": "shallow donor"}], "formation_energy_with_fermi_level_at_valence_band_top_eV": {"+1": 0.04, "0": 0.41}, "formation_energy_with_fermi_level_in_mid_gap_eV": 0.23, "growth_for_these_energies": {"favours_the_defect": "most", "chemical_potentials_from_elements_at_0_K_eV": {"Te": -1.33, "Sb": -1.34}, "in_equilibrium_with": ["solid ScNi₄ (structure by analogy)", "solid Sc₃Te₄ (structure by analogy)"]}}, "structure": {"cell": {"a": 6.077}, "sites": [["Sc", "4a", 0, 0, 0], ["Ni", "4c", 0.25, 0.25, 0.25], ["Sb", "4b", 0.5, 0.5, 0.5]], "relaxed_in": "r²SCAN", "starting_structure": "a calculated one from the Materials Project"}, "ground_state": {"method": "r²SCAN", "program": "our DFT code", "energy_above_hull_meV_per_atom": 0, "magnetic_order": "none"}, "notes_on_the_results": {"notes": ["Aligned by the mean electrostatic potential, HSE06's valence-band top lies 0.04 eV below r²SCAN's, and its conduction-band bottom 0.01 eV above r²SCAN's, whose gap is 0.34 eV with the supercell's settings. These values leave out spin–orbit coupling, which narrows the ground state's gap by 0.03 eV. Unless it is said below, a deep level stays put while those edges move, so its depth changes by that edge's shift.", "The level (+1/0) is shallow: no deeper state of its electron was found by a search that began in PBEsol, and a hydrogen-like model with a calculated band mass of 0.8 free-electron masses binds it by roughly 0.025 eV.", "At a charge of +1, it has 4 Ni at 2.62 Å and 6 Sc at 3.07 Å, where Sb had 4 Ni at 2.63 Å and 6 Sc at 3.04 Å.", "This method can miss carriers that trap themselves on low-spin Co in its oxides, so it may miss one on Ni here, and a shallow level may in truth be deep. At a charge of −1 the extra electrons spread widely from each of the search's usual starting structures that settled in PBEsol, whose conduction band lies too low. So four distorted starting structures were relaxed again at a k-point where that band lies 0.49 eV higher. None gave a settled structure with those electrons localised in the gap. A DX centre isn't ruled out.", "The remaining notes are on the crystal's structure and ground state.", "Without spin–orbit coupling, a narrow gap in r²SCAN of a compound of Sb, Te, Hg or Tl can be too wide as well as too narrow."]}, "run_times": {"this_property": ["Our DFT code, r²SCAN single point (3 atoms, 6×6×6 k-mesh): 3 s on 4 vCPUs (Intel Xeon Platinum 8488C).", "Our DFT code, HSE06 single point with band energies (3 atoms, 7×7×7 k-mesh, bands at 2 k-points): 16 s on 16 vCPUs (AMD EPYC).", "Our DFT code, r²SCAN single point with band energies (3 atoms, 7×7×7 k-mesh, bands at 4 k-points): 9 s on 4 vCPUs (AMD EPYC).", "Our DFT code, r²SCAN DFPT Γ-point phonons, permittivity and Born charges with their ground state (3 atoms, 7×7×7 k-mesh, further k-points of its own for the field's response): 14 s on 4 vCPUs (AMD EPYC).", "pydefect, finite-size charge corrections, 9 runs: 1 to 3 s each on 4 vCPUs, summing to 17 s.", "Its runs, timed or not, include those on the perfect crystal, and any on an element, but not those behind its hull of competing phases."]}}